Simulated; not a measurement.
{"material": "monolayer MoSe₂ on Nb(100)", "family": "contacts to monolayer semiconductors", "design": {"channel": "MoSe2", "contact": "Nb", "face": "(100)"}, "system": "monolayer MoSe₂ on Nb(100)", "channel": "MoSe₂", "contact": "Nb", "contact_structure": "bcc", "contact_face": "(100)", "method": "One unstrained sheet on a slab of the contact, relaxed in r²SCAN+rVV10 by our DFT code, with 0.1 eV of Gaussian smearing, from a structure that the learned potential PET-MAD had chosen and relaxed. The free sheet's HSE06 band edges, with spin–orbit shifts from r²SCAN in VASP, are placed by the electrostatic potential at the sheet's innermost atoms. The values are the cells' weighted mean.", "check_against_measurements": {"summary": "Against published spectra of 18 monolayers on clean conductors (such as those of Bruix et al.), hole barriers were 0.20 eV off (root mean square, and 0.64 at worst), and the change from one channel to another 0.13 eV off, while three monolayer transistors' electron barriers (Xing et al. and Liu et al.) were 0.16 to 0.63 eV under the calculated ones. The change from one contact to another is much less sure: in those spectra it was 0.23 eV off, no better than predicting no change (0.20), and in devices, mostly of thicker flakes that were calculated as one sheet, it was 0.34 eV off against 0.42, a gain that rests on one laboratory's series, with only 5 of 14 large calculated changes measured at half their size or more. One more measured contact gave no result, as its relaxation didn't settle. A later comparison, with one spectrum each of MoSSe, WSSe, PtTe₂, phosphorene, arsenene and PbI₂ (such as that of Sakano et al.), was worse: their hole barriers were 0.38 eV off (0.73 for phosphorene), and a change of channel 0.41 eV, against 0.73 for predicting none. Beyond those, only the dichalcogenides of Mo and W, PtSe₂, InSe and GaSe were compared. The other properties, the metallic compounds and most of the other contacts weren't.", "properties": {"electron barrier": {"bar": "missed, with an error of 0.23 eV in a change of contact in spectra, against 0.20 for predicting no change, though it met the bar in devices and, over all the spectra, for a change of channel", "least_change_taken_as_resolved": "0.45 eV"}, "hole barrier": {"bar": "missed, with an error of 0.23 eV in a change of contact in spectra, against 0.20 for predicting no change, though it met the bar in devices and, over all the spectra, for a change of channel", "least_change_taken_as_resolved": "0.45 eV"}}, "failed": {"a barrier's change between two contacts, against spectra": "an error in a change of 0.23 eV, against a bar of 0.40 and 0.20 for predicting no change, though it beat that against devices"}}, "limits": "This is an ideal, clean and static contact to an undoped sheet, unlike a metal that is evaporated straight onto one. The free sheet's edges are moved rigidly, which leaves out the contact's screening of the gap and the mixing of their states. Barriers read from transistors can be far lower. Only pure Fe, Co and Ni have spin, and no charge density wave is looked for, though a contact's free top layer can relax into one. The sheet can shift one thin slab's work function by up to about 0.3 eV.", "caution": "Some of these results are doubtful; see the notes after them.", "definitions": "The electron barrier is the sheet's conduction edge less the Fermi level, and the hole barrier the Fermi level less its valence edge. The spacing is between the two facing planes of atoms. The work of separation parts the two without letting either relax.", "free_sheet": {"structure": "2H", "lattice_A": [3.304, 3.304], "ionisation_energy_eV": 5.622, "electron_affinity_eV": 3.817}, "values": {"electron_barrier_eV": 1.034, "hole_barrier_eV": 0.771, "work_function_of_slab_underside_eV": 3.636, "vacuum_level_change_on_adding_sheet_eV": 1.076, "rigid_work_of_separation_J_per_m2": 3.702, "spacing_between_outer_planes_A": 1.992}, "cells": [{"contact_thickness": "5 planes", "contact_strains": [0.0027, -0.0076], "area_A2": 75.62, "weight": 0.5, "values": {"electron_barrier_eV": 1.014, "hole_barrier_eV": 0.791, "work_function_of_slab_underside_eV": 3.63, "vacuum_level_change_on_adding_sheet_eV": 1.079, "rigid_work_of_separation_J_per_m2": 3.426, "spacing_between_outer_planes_A": 1.989}, "largest_force_eV_per_A": 0.023, "structure_from_learned_potential": {"cell_A": [[3.304, 0.0, 0.0], [0.0, 22.888, 0.0], [0.0, 0.0, 26.664]], "symbols": ["Mo", "Se", "Se", "Mo", "Se", "Se", "Mo", "Se", "Se", "Mo", "Se", "Se", "Mo", "Se", "Se", "Mo", "Se", "Se", "Mo", "Se", "Se", "Mo", "Se", "Se", "Nb", "Nb", "Nb", "Nb", "Nb", "Nb", "Nb", "Nb", "Nb", "Nb", "Nb", "Nb", "Nb", "Nb", "Nb", "Nb", "Nb", "Nb", "Nb", "Nb", "Nb", "Nb", "Nb", "Nb", "Nb", "Nb", "Nb", "Nb", "Nb", "Nb", "Nb", "Nb", "Nb", "Nb", "Nb"], "positions_A": [[0.005, -0.594, 16.916], [0.006, 0.768, 19.018], [0.007, 1.812, 15.768], [1.658, 2.13, 17.687], [1.658, 3.65, 19.664], [1.657, 4.688, 14.433], [0.005, 4.576, 18.067], [0.007, 6.586, 19.562], [0.008, 6.332, 16.318], [1.659, 7.456, 17.82], [1.655, 9.534, 19.227], [1.658, 9.081, 15.77], [0.004, 10.213, 17.455], [0.005, 12.355, 18.85], [0.007, 12.033, 15.686], [1.657, 13.278, 17.17], [1.654, 15.185, 18.773], [1.655, 14.798, 14.803], [0.001, 16.042, 17.144], [0.005, 17.958, 18.798], [0.007, 17.982, 15.482], [1.658, 18.832, 17.141], [1.658, 21.02, 18.355], [1.658, 21.405, 14.877], [0.005, 19.665, 13.482], [0.004, 16.346, 13.457], [0.004, 13.088, 13.328], [0.005, 9.8, 13.721], [0.005, 6.53, 13.457], [0.006, 3.086, 13.34], [0.007, 0.077, 13.557], [1.654, 18.019, 11.843], [1.654, 14.727, 11.788], [1.654, 11.396, 11.894], [1.654, 8.196, 11.932], [1.654, 4.905, 11.754], [1.655, 1.579, 11.775], [1.657, 21.276, 11.87], [0.0, 16.349, 10.169], [0.0, 13.079, 10.169], [0.0, 9.809, 10.169], [0.0, 6.54, 10.169], [0.0, 3.27, 10.169], [0.0, 0.0, 10.169], [0.0, 19.619, 10.169], [1.652, 14.714, 8.472], [1.652, 11.444, 8.472], [1.652, 8.174, 8.472], [1.652, 4.905, 8.472], [1.652, 1.635, 8.472], [1.652, 21.254, 8.472], [1.652, 17.984, 8.472], [0.0, 13.079, 7.0], [0.0, 9.809, 7.0], [0.0, 6.54, 7.0], [0.0, 3.27, 7.0], [0.0, 0.0, 7.0], [0.0, 19.619, 7.0], [0.0, 16.349, 7.0]]}, "structure_after_dft": {"cell_A": [[3.304, 0.0, 0.0], [0.0, 22.888, 0.0], [0.0, 0.0, 26.664]], "symbols": ["Mo", "Se", "Se", "Mo", "Se", "Se", "Mo", "Se", "Se", "Mo", "Se", "Se", "Mo", "Se", "Se", "Mo", "Se", "Se", "Mo", "Se", "Se", "Mo", "Se", "Se", "Nb", "Nb", "Nb", "Nb", "Nb", "Nb", "Nb", "Nb", "Nb", "Nb", "Nb", "Nb", "Nb", "Nb", "Nb", "Nb", "Nb", "Nb", "Nb", "Nb", "Nb", "Nb", "Nb", "Nb", "Nb", "Nb", "Nb", "Nb", "Nb", "Nb", "Nb", "Nb", "Nb", "Nb", "Nb"], "positions_A": [[0.0, -0.476, 17.078], [-0.0, 1.048, 19.105], [-0.0, 1.919, 15.838], [1.652, 2.35, 17.714], [1.652, 3.992, 19.584], [1.652, 4.691, 14.448], [-0.0, 4.781, 17.924], [-0.0, 6.824, 19.435], [-0.0, 6.638, 16.213], [1.652, 7.746, 17.743], [1.652, 9.804, 19.219], [1.652, 9.45, 15.819], [-0.0, 10.525, 17.471], [-0.0, 12.72, 18.862], [-0.0, 12.408, 15.778], [1.652, 13.76, 17.19], [1.652, 15.613, 18.836], [1.652, 14.961, 14.712], [-0.0, 16.306, 17.115], [0.0, 18.387, 18.57], [0.0, 18.174, 15.379], [1.652, 19.34, 16.921], [1.652, 21.249, 18.564], [1.652, 21.516, 15.19], [-0.0, 19.881, 13.322], [-0.0, 16.489, 13.385], [-0.0, 13.017, 13.247], [-0.0, 9.826, 13.602], [-0.0, 6.508, 13.406], [-0.0, 3.006, 13.344], [0.0, 0.086, 13.724], [1.652, 18.088, 11.803], [1.652, 14.74, 11.81], [1.652, 11.409, 11.825], [1.652, 8.182, 11.911], [1.652, 4.874, 11.754], [1.652, 1.567, 11.81], [1.652, 21.342, 11.819], [0.0, 16.349, 10.152], [0.0, 13.079, 10.152], [0.0, 9.809, 10.152], [0.0, 6.54, 10.152], [0.0, 3.27, 10.152], [0.0, 0.0, 10.152], [0.0, 19.619, 10.152], [1.652, 14.714, 8.484], [1.652, 11.444, 8.484], [1.652, 8.174, 8.484], [1.652, 4.905, 8.484], [1.652, 1.635, 8.484], [1.652, 21.254, 8.484], [1.652, 17.984, 8.484], [0.0, 13.079, 7.046], [0.0, 9.809, 7.046], [0.0, 6.54, 7.046], [0.0, 3.27, 7.046], [0.0, 0.0, 7.046], [0.0, 19.619, 7.046], [0.0, 16.349, 7.046]]}}, {"contact_thickness": "6 planes", "contact_strains": [0.0027, -0.0076], "area_A2": 75.62, "weight": 0.5, "values": {"electron_barrier_eV": 1.054, "hole_barrier_eV": 0.751, "work_function_of_slab_underside_eV": 3.642, "vacuum_level_change_on_adding_sheet_eV": 1.073, "rigid_work_of_separation_J_per_m2": 3.977, "spacing_between_outer_planes_A": 1.996}, "largest_force_eV_per_A": 0.018, "structure_from_learned_potential": {"cell_A": [[3.304, 0.0, 0.0], [0.0, 22.888, 0.0], [0.0, 0.0, 28.348]], "symbols": ["Mo", "Se", "Se", "Mo", "Se", "Se", "Mo", "Se", "Se", "Mo", "Se", "Se", "Mo", "Se", "Se", "Mo", "Se", "Se", "Mo", "Se", "Se", "Mo", "Se", "Se", "Nb", "Nb", "Nb", "Nb", "Nb", "Nb", "Nb", "Nb", "Nb", "Nb", "Nb", "Nb", "Nb", "Nb", "Nb", "Nb", "Nb", "Nb", "Nb", "Nb", "Nb", "Nb", "Nb", "Nb", "Nb", "Nb", "Nb", "Nb", "Nb", "Nb", "Nb", "Nb", "Nb", "Nb", "Nb", "Nb", "Nb", "Nb", "Nb", "Nb", "Nb", "Nb"], "positions_A": [[3.307, 19.309, 18.794], [3.31, 21.21, 20.464], [3.312, 21.258, 17.145], [4.963, 22.092, 18.812], [4.963, 24.279, 20.032], [4.963, 24.676, 16.557], [3.309, 25.559, 18.597], [3.31, 26.917, 20.7], [3.311, 27.97, 17.448], [4.961, 28.279, 19.369], [4.962, 29.797, 21.348], [4.962, 30.849, 16.089], [3.31, 30.722, 19.751], [3.311, 32.73, 21.244], [3.313, 32.468, 17.995], [4.964, 33.59, 19.497], [4.959, 35.676, 20.891], [4.963, 35.217, 17.441], [3.307, 36.365, 19.123], [3.31, 38.494, 20.526], [3.312, 38.17, 17.34], [4.963, 39.393, 18.842], [4.961, 41.325, 20.416], [4.959, 40.955, 16.48], [0.004, 19.614, 15.135], [0.004, 16.363, 14.999], [0.007, 13.068, 15.408], [0.006, 9.813, 15.136], [0.007, 6.342, 15.019], [0.008, 3.35, 15.246], [0.007, 0.058, 15.158], [1.654, 18.001, 13.442], [1.654, 14.666, 13.549], [1.654, 11.467, 13.589], [1.654, 8.175, 13.406], [1.655, 4.847, 13.431], [1.658, 1.661, 13.529], [1.654, 21.292, 13.496], [0.0, 16.349, 11.871], [0.0, 13.079, 11.871], [0.0, 9.809, 11.871], [0.0, 6.54, 11.871], [0.0, 3.27, 11.871], [0.0, 0.0, 11.871], [0.0, 19.619, 11.871], [1.652, 14.714, 10.137], [1.652, 11.444, 10.137], [1.652, 8.174, 10.137], [1.652, 4.905, 10.137], [1.652, 1.635, 10.137], [1.652, 21.254, 10.137], [1.652, 17.984, 10.137], [0.0, 13.079, 8.478], [0.0, 9.809, 8.478], [0.0, 6.54, 8.478], [0.0, 3.27, 8.478], [0.0, 0.0, 8.478], [0.0, 19.619, 8.478], [0.0, 16.349, 8.478], [1.652, 11.444, 7.0], [1.652, 8.174, 7.0], [1.652, 4.905, 7.0], [1.652, 1.635, 7.0], [1.652, 21.254, 7.0], [1.652, 17.984, 7.0], [1.652, 14.714, 7.0]]}, "structure_after_dft": {"cell_A": [[3.304, 0.0, 0.0], [0.0, 22.888, 0.0], [0.0, 0.0, 28.348]], "symbols": ["Mo", "Se", "Se", "Mo", "Se", "Se", "Mo", "Se", "Se", "Mo", "Se", "Se", "Mo", "Se", "Se", "Mo", "Se", "Se", "Mo", "Se", "Se", "Mo", "Se", "Se", "Nb", "Nb", "Nb", "Nb", "Nb", "Nb", "Nb", "Nb", "Nb", "Nb", "Nb", "Nb", "Nb", "Nb", "Nb", "Nb", "Nb", "Nb", "Nb", "Nb", "Nb", "Nb", "Nb", "Nb", "Nb", "Nb", "Nb", "Nb", "Nb", "Nb", "Nb", "Nb", "Nb", "Nb", "Nb", "Nb", "Nb", "Nb", "Nb", "Nb", "Nb", "Nb"], "positions_A": [[3.302, 19.46, 19.181], [3.302, 21.627, 20.435], [3.303, 21.158, 17.209], [4.954, 22.381, 18.695], [4.954, 24.469, 20.107], [4.954, 24.701, 16.684], [3.303, 25.614, 18.598], [3.303, 27.163, 20.614], [3.303, 27.996, 17.374], [4.954, 28.472, 19.233], [4.954, 30.154, 21.045], [4.955, 30.841, 16.13], [3.303, 30.956, 19.383], [3.303, 32.953, 20.966], [3.303, 32.951, 17.769], [4.955, 33.982, 19.339], [4.955, 35.902, 20.952], [4.955, 35.867, 17.564], [3.303, 36.859, 19.305], [3.303, 38.723, 21.077], [3.303, 38.908, 17.797], [4.955, 39.773, 19.491], [4.954, 41.764, 20.946], [4.955, 41.043, 16.106], [-0.0, 19.804, 14.942], [-0.0, 16.371, 15.046], [0.0, 13.08, 15.159], [-0.0, 9.747, 15.04], [-0.0, 6.293, 14.96], [-0.001, 3.315, 15.274], [-0.001, 0.145, 15.163], [1.652, 18.017, 13.38], [1.652, 14.693, 13.489], [1.652, 11.454, 13.497], [1.652, 8.142, 13.383], [1.652, 4.832, 13.391], [1.651, 1.662, 13.473], [1.652, 21.35, 13.405], [0.0, 16.349, 11.834], [0.0, 13.079, 11.834], [0.0, 9.809, 11.834], [0.0, 6.54, 11.834], [0.0, 3.27, 11.834], [0.0, 0.0, 11.834], [0.0, 19.619, 11.834], [1.652, 14.714, 10.111], [1.652, 11.444, 10.111], [1.652, 8.174, 10.111], [1.652, 4.905, 10.111], [1.652, 1.635, 10.111], [1.652, 21.254, 10.111], [1.652, 17.984, 10.111], [0.0, 13.079, 8.471], [0.0, 9.809, 8.471], [0.0, 6.54, 8.471], [0.0, 3.27, 8.471], [0.0, 0.0, 8.471], [0.0, 19.619, 8.471], [0.0, 16.349, 8.471], [1.652, 11.444, 7.021], [1.652, 8.174, 7.021], [1.652, 4.905, 7.021], [1.652, 1.635, 7.021], [1.652, 21.254, 7.021], [1.652, 17.984, 7.021], [1.652, 14.714, 7.021]]}}], "notes_on_the_results": {"notes": ["in the first cell, the atoms of the sheet's lowest plane lie from 1.02 to 2.78 Å over the contact's top plane, and the barriers are means over places that differ by up to 0.38 eV", "in the second cell, the atoms of the sheet's lowest plane lie from 1.02 to 2.71 Å over the contact's top plane, and the barriers are means over places that differ by up to 0.48 eV", "a bond in the sheet has changed by over 10%, so the barriers only say where the free sheet's edges would lie"]}, "run_times": ["starting structure from the learned potential PET-MAD, 2 runs (59 to 66 atoms): 74 to 87 s each on 16 vCPUs (AMD EPYC).", "r²SCAN+rVV10 relaxation in our DFT code, 2 runs (59 to 66 atoms): 2,622 to 3,271 s each on 16 vCPUs (AMD EPYC).", "r²SCAN+rVV10 single point in our DFT code, 2 runs (59 to 66 atoms): 237 to 294 s each on 16 vCPUs (AMD EPYC).", "r²SCAN+rVV10 single points on the whole and its two parts in our DFT code, 2 runs (59 to 66 atoms): 380 to 457 s each on 16 vCPUs (AMD EPYC)."]}